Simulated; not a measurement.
{"formula": "Sc2HfNi4Ge4", "space_group": "Immm", "property": "Bader charges", "method": {"name": "r²SCAN, with Bader's analysis of the density", "program": "our DFT code", "known_error": "In our tests on over 100 crystals, our DFT code's and VASP's mean charges of an element differed by 0.01 e in the median, and by about 0.3 e at most, in perchlorates, where our DFT code's match a calculation with all the electrons."}, "notes": ["Sites are numbered by element in the order of the structure's list, and are given only where an element's atoms differ by 0.05 e or more.", "A Bader charge is not an oxidation state: in a salt it's usually smaller, and in an alloy it also counts how the atoms share the space.", "Our own script averages the atoms' charges, and gives any maximum of the density on a bond between two like atoms of a non-metal or metalloid to those atoms.", "Electrons between the atoms, as in an electride, count as an atom's unless the density has a maximum there.", "The values leave out spin–orbit coupling."], "values": {"mean_charges_e": {"Sc": 1.57, "Hf": 1.63, "Ni": -0.4, "Ge": -0.8}, "charges_of_unlike_sites_e": {"Ge1": -1.13, "Ge2": -0.46}, "mean_basin_volumes_Å3": {"Sc": 10.4, "Hf": 14.6, "Ni": 13.4, "Ge": 18.4}}, "structure": {"cell": {"a": 3.881, "b": 6.534, "c": 12.837}, "sites": [["Sc", "4i", 0, 0, 0.3727], ["Hf", "2b", 0, 0.5, 0.5], ["Ni", "8l", 0, 0.1966, 0.1778], ["Ge", "4g", 0, 0.2993, 0], ["Ge", "4j", 0.5, 0, 0.2174]], "relaxed_in": "r²SCAN", "starting_structure": "a calculated one from the Open Quantum Materials Database"}, "ground_state": {"method": "r²SCAN", "program": "our DFT code", "energy_above_hull_meV_per_atom": 21, "magnetic_order": "none"}, "run_times": {"this_property": ["Our DFT code, r²SCAN single point with Bader charges (11 atoms, 512 k-points): 52 s on 4 vCPUs (AMD EPYC)."]}}